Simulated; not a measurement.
{"material": "amorphous SiO₂/largely crystalline HfO₂ with an oxide layer of 75% Zr and 25% Pb", "family": "dipole layers between amorphous silica and largely crystalline hafnia", "design": {"dopant": "Zr", "codopant": "Pb", "share": 25}, "added_cations_1e14_per_cm2": {"Pb": 1.81, "Zr": 5.44}, "method": "Learned potentials made this structure. NEP89 quenched the two films, and PET-MAD relaxed them, and then, with every mass set to 25 u, melted the middle of the stack at 5000 K, held it at 3200 K for 4.5 ps, cooled it to 1400 K in 9 ps and then to 100 K, and relaxed it. r²SCAN at 500 eV (PAW, Γ point, dipole correction) then relaxed it for up to 12 steps, towards 0.12 eV/Å. Atoms tagged 0 stayed where the potentials put them, and those tagged 2 moved as one body. The undoped stacks' and crystalline oxides' values were calculated beforehand in the DFT code, with the same PAW files. A threshold shift is the vacuum step of a blank, which is the same stack with a layer of HfO₂, less this stack's.", "check_against_measurements": "This method missed its check: for six elements, differences between mean shifts were 0.32 V off, where 0.25 was allowed and predicting no change gives 0.44. That supports a large change's direction, and not its size. The other quantities are unchecked. No measured shift was compared for Pb. No measured shift was compared for Zr.", "limits": "There is no silicon channel, gate metal or fixed charge, and the layer was put at the interface by hand. The potentials have no explicit long-range electrostatics. PET-MAD's energies favour large dipoles more than r²SCAN's do, so it probably exaggerates differences between layers. The slab's free faces can set its gap. The melt's height is fixed by an assumed volume for each oxide, which the added thickness mostly repeats.", "note": "This is one small glass. Its step scatters from glass to glass by 0.6 to 1.2 V, depending on the layer, so only the mean of many is a prediction. A state's shares are as the DFT code divides it among the atoms, and another division would give other shares.", "zero_of_the_shifts": "The blank only adds HfO₂ to HfO₂, which should shift nothing, yet its vacuum step lies 0.26 ± 0.05 V from that of the stack with no layer, for an unknown cause. So the zero of these shifts is unsure by about that much, and those from the blank were mostly more negative than the measured ones. This layer's mean shift is negative from the blank and positive from the stack with no layer, so the calculation doesn't show which way it moves a threshold.", "threshold_shift_of_all_cells_V": {"mean": -0.246, "standard_error": 0.059, "cells": 128, "mean_from_the_stack_with_no_layer": 0.019}, "r2SCAN": {"vacuum_step_hafnia_less_silica_eV": -2.624, "slab_gap_eV": 3.153, "highest_filled_state_shares": {"Si": 0.03, "O": 0.76, "Hf": 0.0, "Zr": 0.01, "Pb": 0.2}, "lowest_empty_state_shares": {"Si": 0.0, "O": 0.41, "Hf": 0.58, "Zr": 0.01, "Pb": 0.0}, "threshold_shift_V": 0.223, "largest_force_left_eV_per_angstrom": 0.25, "dopants": {"Pb": {"effective_coordination_number": 2.59, "oxygen_bond_angstrom": 2.221, "share_of_its_oxygens_on_Si": 0.8, "share_of_its_oxygens_on_Hf": 0.2}, "Zr": {"effective_coordination_number": 4.56, "oxygen_bond_angstrom": 2.048, "share_of_its_oxygens_on_Si": 0.26, "share_of_its_oxygens_on_Hf": 0.47}}, "Si_O_Si_bridges": 42, "oxygens_on_one_Si": 12, "O_O_bonds": 0}, "structure_from_the_learned_potentials": {"cell_angstrom": [10.5, 10.5, 29.0], "elements": "Si O O O O O Si Si Si O O Si O O O O Si O Si O O Si Si O O O Si O O Si O O Si Si O Si O Si O O Si Si Si O O O O O Si O O O O O O O O O Si O O O Si O Si O Si O O O Si O Hf Hf Hf O O O O O O O O O O O O Hf Hf Hf O O Hf Hf Hf O Hf Hf O Hf Hf O O O O O Hf O O O Hf Hf O Hf O O O Hf O Hf O O O O O O O O Hf O O O O O O Hf Hf Hf O Hf O O O O O Zr O Zr O O O Zr Pb O Zr O O O Zr O Zr O O O Pb O", "tags": "1110001011101001010110000001010001111000110010010101001010110110100101012222112221122111111211222121212111221111211122122111122222122121222111221111111111111111111111", "positions_angstrom": [[9.444, 5.422, 11.158], [9.035, 5.166, 9.613], [4.367, 10.342, 9.576], [1.648, 9.165, 5.421], [3.771, 7.743, 5.043], [7.476, 1.032, 5.684], [8.23, 9.184, 16.911], [8.667, 5.42, 8.097], [6.521, 5.119, 11.498], [0.32, 0.198, 12.585], [6.457, 4.048, 10.277], [5.131, 8.196, 5.83], [9.511, 6.255, 14.156], [7.151, 5.95, 7.977], [3.136, 3.356, 6.986], [6.154, 6.641, 11.017], [9.757, 3.975, 6.075], [8.055, 5.073, 12.008], [4.71, 3.02, 6.958], [4.568, 2.522, 11.139], [1.82, 4.122, 9.314], [0.182, 9.459, 6.037], [2.316, 7.725, 5.739], [6.136, 0.165, 7.706], [9.752, 8.157, 5.7], [8.655, 4.036, 7.263], [6.038, 0.501, 6.146], [2.248, 9.942, 10.994], [9.465, 2.635, 5.27], [1.542, 3.717, 10.899], [4.958, 1.707, 6.02], [1.26, 6.576, 5.32], [10.224, 6.617, 5.885], [3.597, 9.25, 10.491], [2.687, 1.839, 16.381], [5.694, 2.654, 9.988], [0.513, 4.063, 14.837], [5.891, 5.716, 6.988], [1.317, 1.88, 8.288], [0.708, 3.971, 6.792], [5.968, 10.436, 9.293], [4.089, 3.533, 12.314], [0.189, 0.71, 8.447], [9.818, 6.382, 7.456], [6.9, 8.52, 12.731], [0.458, 9.828, 7.613], [9.933, 0.17, 5.321], [6.558, 1.277, 10.013], [9.016, 1.282, 6.037], [1.579, 2.103, 11.145], [6.062, 6.858, 5.814], [10.493, 0.372, 9.991], [9.345, 1.273, 7.658], [4.539, 5.926, 7.88], [3.485, 7.836, 9.66], [2.402, 7.455, 7.349], [9.885, 6.937, 11.356], [9.585, 5.311, 5.146], [1.052, 0.558, 11.226], [2.78, 4.336, 11.771], [4.741, 8.423, 7.401], [4.605, 8.812, 11.728], [9.695, 5.022, 15.088], [5.104, 2.772, 8.503], [6.124, 8.234, 11.339], [5.697, 9.625, 5.324], [1.774, 3.389, 7.857], [0.141, 4.334, 11.426], [5.662, 4.224, 6.388], [5.337, 4.638, 12.575], [3.788, 7.325, 8.156], [6.606, 9.104, 10.025], [4.459, 4.561, 23.517], [7.959, 9.813, 23.535], [6.208, 1.896, 22.42], [7.959, 0.781, 22.143], [2.725, 7.442, 20.261], [8.255, 7.842, 17.956], [6.21, 8.519, 23.905], [4.46, 3.308, 21.932], [7.962, 8.563, 21.95], [0.964, 1.782, 18.482], [1.498, 4.368, 18.043], [6.206, 5.708, 23.95], [6.205, 0.462, 23.956], [4.434, 7.489, 18.375], [2.944, 6.394, 16.489], [2.731, 6.084, 18.62], [4.491, 8.902, 19.845], [6.052, 6.139, 18.628], [6.26, 10.006, 20.119], [4.459, 0.78, 22.135], [9.633, 6.2, 18.425], [1.006, 3.392, 19.843], [4.458, 9.815, 23.532], [0.958, 0.782, 22.136], [0.958, 4.562, 23.523], [7.973, 3.635, 19.887], [4.461, 8.56, 21.949], [6.096, 1.041, 18.588], [7.957, 4.56, 23.521], [5.215, 3.807, 15.493], [2.708, 0.465, 23.953], [1.526, 8.779, 14.865], [4.417, 2.227, 18.438], [4.452, 4.923, 18.279], [2.71, 7.151, 22.43], [9.705, 3.269, 23.896], [9.824, 4.696, 19.777], [6.233, 2.212, 20.287], [4.401, 3.594, 19.898], [1.083, 8.772, 19.703], [9.712, 8.521, 23.906], [8.028, 8.906, 19.894], [6.384, 7.474, 20.169], [9.571, 7.456, 20.256], [7.959, 6.036, 22.137], [9.708, 1.899, 22.424], [7.785, 4.996, 18.25], [9.71, 7.152, 22.431], [2.71, 5.709, 23.95], [4.569, 10.219, 18.245], [9.613, 2.189, 20.204], [9.867, 9.938, 19.553], [2.712, 2.164, 20.274], [2.71, 3.269, 23.888], [0.954, 3.309, 21.939], [9.71, 0.464, 23.957], [2.709, 1.898, 22.419], [7.958, 3.309, 21.935], [0.938, 7.153, 18.421], [9.708, 5.709, 23.951], [0.96, 6.034, 22.136], [2.673, 4.725, 20.177], [0.959, 8.559, 21.949], [9.519, 1.076, 18.191], [0.959, 9.816, 23.531], [6.209, 7.151, 22.429], [6.207, 3.267, 23.89], [2.833, 0.862, 18.465], [6.162, 4.736, 20.131], [9.883, 2.189, 16.593], [4.46, 6.034, 22.132], [2.709, 8.521, 23.903], [8.304, 4.091, 15.163], [2.906, 8.579, 16.109], [3.719, 2.726, 13.653], [4.592, 1.706, 15.182], [6.201, 1.742, 16.547], [6.227, 5.926, 16.553], [4.093, 10.1, 15.452], [5.783, 9.305, 14.309], [0.685, 0.325, 14.725], [7.694, 10.239, 18.108], [4.586, 5.774, 15.527], [4.57, 7.612, 14.762], [9.625, 9.939, 16.665], [1.95, 9.559, 17.742], [1.097, 3.134, 16.479], [9.927, 5.473, 16.657], [7.007, 3.711, 16.497], [5.79, 0.708, 13.932], [7.218, 9.006, 15.703], [7.844, 2.389, 18.281], [9.533, 8.132, 13.09], [2.711, 10.006, 20.084]]}, "structure_after_r2SCAN": {"cell_angstrom": [10.5, 10.5, 29.0], "elements": "Si O O O O O Si Si Si O O Si O O O O Si O Si O O Si Si O O O Si O O Si O O Si Si O Si O Si O O Si Si Si O O O O O Si O O O O O O O O O Si O O O Si O Si O Si O O O Si O Hf Hf Hf O O O O O O O O O O O O Hf Hf Hf O O Hf Hf Hf O Hf Hf O Hf Hf O O O O O Hf O O O Hf Hf O Hf O O O Hf O Hf O O O O O O O O Hf O O O O O O Hf Hf Hf O Hf O O O O O Zr O Zr O O O Zr Pb O Zr O O O Zr O Zr O O O Pb O", "tags": "1110001011101001010110000001010001111000110010010101001010110110100101012222112221122111111211222121212111221111211122122111122222122121222111221111111111111111111111", "positions_angstrom": [[9.553, 5.45, 11.086], [9.035, 5.062, 9.597], [4.427, 10.386, 9.6], [1.648, 9.165, 5.421], [3.771, 7.743, 5.043], [7.476, 1.032, 5.684], [9.299, 9.275, 16.566], [8.667, 5.42, 8.097], [6.66, 5.223, 11.401], [0.474, 0.213, 12.619], [6.53, 4.094, 10.256], [5.131, 8.196, 5.83], [10.431, 6.113, 13.534], [7.151, 5.95, 7.977], [3.136, 3.356, 6.986], [6.302, 6.705, 10.861], [9.757, 3.975, 6.075], [8.16, 5.192, 12.011], [4.71, 3.02, 6.958], [4.704, 2.629, 11.219], [1.904, 4.121, 9.31], [0.182, 9.459, 6.037], [2.316, 7.725, 5.739], [6.136, 0.165, 7.706], [9.752, 8.157, 5.7], [8.655, 4.036, 7.263], [6.038, 0.501, 6.146], [2.375, 9.941, 11.066], [9.465, 2.635, 5.27], [1.639, 3.726, 10.891], [4.958, 1.707, 6.02], [1.26, 6.576, 5.32], [10.224, 6.617, 5.885], [3.714, 9.249, 10.501], [3.826, 1.823, 16.227], [5.748, 2.705, 9.975], [1.589, 4.274, 14.63], [5.891, 5.716, 6.988], [1.317, 1.88, 8.288], [0.708, 3.971, 6.792], [6.017, 10.497, 9.275], [4.225, 3.678, 12.355], [0.189, 0.71, 8.447], [9.818, 6.382, 7.456], [7.321, 8.596, 12.421], [0.458, 9.828, 7.613], [9.933, 0.17, 5.321], [6.61, 1.332, 10.004], [9.016, 1.282, 6.037], [1.696, 2.111, 11.153], [6.062, 6.858, 5.814], [10.59, 0.358, 10.009], [9.345, 1.273, 7.658], [4.539, 5.926, 7.88], [3.516, 7.852, 9.665], [2.402, 7.455, 7.349], [9.945, 6.994, 11.016], [9.585, 5.311, 5.146], [1.164, 0.566, 11.221], [2.868, 4.355, 11.788], [4.741, 8.423, 7.401], [4.823, 8.818, 11.649], [10.725, 5.164, 14.736], [5.104, 2.772, 8.503], [6.328, 8.293, 11.184], [5.697, 9.625, 5.324], [1.774, 3.389, 7.857], [0.228, 4.34, 11.372], [5.662, 4.224, 6.388], [5.453, 4.873, 12.555], [3.788, 7.325, 8.156], [6.73, 9.155, 9.864], [5.558, 4.659, 23.165], [9.058, 9.912, 23.184], [7.308, 1.995, 22.069], [9.058, 0.88, 21.791], [3.831, 7.494, 19.901], [9.304, 7.949, 17.616], [7.31, 8.617, 23.553], [5.559, 3.406, 21.58], [9.062, 8.661, 21.598], [2.055, 1.862, 18.167], [2.467, 4.447, 17.631], [7.306, 5.806, 23.598], [7.305, 0.56, 23.605], [5.473, 7.563, 17.969], [4.029, 6.304, 16.095], [3.792, 6.11, 18.24], [5.584, 8.948, 19.488], [7.104, 6.219, 18.217], [7.372, 10.086, 19.784], [5.558, 0.879, 21.783], [10.706, 6.315, 18.034], [2.067, 3.478, 19.475], [5.557, 9.913, 23.18], [2.058, 0.88, 21.784], [2.058, 4.66, 23.171], [9.058, 3.742, 19.519], [5.56, 8.658, 21.597], [7.186, 1.116, 18.26], [9.056, 4.659, 23.169], [6.328, 3.803, 15.003], [3.808, 0.563, 23.601], [2.51, 8.704, 14.624], [5.523, 2.302, 18.148], [5.523, 4.979, 17.975], [3.81, 7.249, 22.078], [10.804, 3.367, 23.544], [10.9, 4.78, 19.385], [7.359, 2.307, 19.946], [5.496, 3.68, 19.564], [2.197, 8.845, 19.337], [10.811, 8.619, 23.554], [9.12, 8.996, 19.54], [7.441, 7.556, 19.787], [10.657, 7.534, 19.89], [9.058, 6.134, 21.785], [10.807, 1.998, 22.073], [8.863, 5.106, 17.862], [10.809, 7.25, 22.079], [3.81, 5.808, 23.598], [5.662, 10.294, 17.955], [10.69, 2.276, 19.852], [10.964, 10.017, 19.188], [3.801, 2.249, 19.946], [3.809, 3.367, 23.536], [2.053, 3.407, 21.587], [10.809, 0.562, 23.605], [3.808, 1.996, 22.067], [9.057, 3.407, 21.584], [2.041, 7.219, 18.049], [10.808, 5.807, 23.599], [2.06, 6.132, 21.784], [3.717, 4.783, 19.793], [2.058, 8.658, 21.597], [10.62, 1.173, 17.851], [2.058, 9.914, 23.18], [7.309, 7.25, 22.077], [7.307, 3.365, 23.538], [3.927, 0.93, 18.19], [7.262, 4.835, 19.757], [11.058, 2.176, 16.206], [5.559, 6.132, 21.78], [3.808, 8.62, 23.551], [9.44, 4.113, 14.952], [3.916, 8.532, 15.823], [4.099, 2.977, 13.802], [5.53, 1.825, 14.927], [7.198, 1.78, 16.23], [7.17, 5.886, 16.141], [5.066, 10.134, 15.262], [6.681, 9.456, 14.139], [1.656, 0.267, 14.47], [8.804, 10.346, 17.755], [5.572, 5.761, 14.958], [5.565, 7.689, 14.483], [10.702, 9.997, 16.27], [3.014, 9.616, 17.478], [2.261, 3.137, 16.071], [10.859, 5.963, 16.153], [8.028, 3.78, 16.152], [6.517, 0.834, 13.556], [8.242, 9.117, 15.391], [8.944, 2.493, 17.901], [10.021, 8.119, 12.814], [3.812, 10.06, 19.801]]}, "run_times": ["melt and quench of 2 cells with the learned potential PET-MAD, 64 runs (166 atoms): 2,293 to 5,320 s each on 4 vCPUs (AMD EPYC, Intel Xeon).", "r²SCAN relaxation, 128 runs (166 atoms): 128 to 1,080 s each on 16 vCPUs (AMD EPYC, Intel Xeon).", "HSE06 single point, 4 runs (166 atoms): 468 to 737 s each on 16 vCPUs (AMD EPYC, Intel Xeon)."]}